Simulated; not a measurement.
{"formula": "C10H14O2", "space_group": "P2_1", "property": "electric field gradients and quadrupole couplings", "method": {"name": "r²SCAN+rVV10", "program": "dft", "known_error": "In our tests on 74 crystals, 83 quadrupole couplings of various elements lay typically 10% from the measured ones, and within 25% four times in five, though small ones can be far off."}, "notes": ["The gradients are for atoms at rest. Vzz is the tensor's principal value of largest size. A coupling is the size of eQVzz/h, for the isotope's tabulated quadrupole moment Q (Stone, IAEA, INDC(NDS)-0833, 2021). A site's number counts its element's sites in the structure's order.", "Our tests had no ²H. Where water or a CH₃, NH₃ or NH₄ group turns, a measured coupling is an average, and can be far smaller.", "The remaining notes are on the crystal's structure and ground state.", "In a crystal of molecules, the gap in r²SCAN+rVV10 was typically 35 to 45% narrower than by G₀W₀ in our tests."], "caution": "Some of these results are doubtful; see the notes after them.", "structure": {"cell": {"a": 7.006, "b": 6.296, "c": 9.92, "beta": 92.01}, "sites": [["C", "2a", 0.1879, 0, 0.3668], ["C", "2a", 0.1916, 0.2293, 0.4128], ["C", "2a", 0.1965, 0.7497, 0.1679], ["C", "2a", 0.2026, 0.9795, 0.2149], ["C", "2a", 0.2216, 0.8778, 0.9254], ["C", "2a", 0.2306, 0.7147, 0.0205], ["C", "2a", 0.2544, 0.8399, 0.7898], ["C", "2a", 0.2744, 0.5106, 0.9752], ["C", "2a", 0.2948, 0.6349, 0.7468], ["C", "2a", 0.3053, 0.4696, 0.8405], ["H", "2a", 0.0701, 0.3169, 0.3688], ["H", "2a", 0.0575, 0.6814, 0.1924], ["H", "2a", 0.0562, 0.9239, 0.3979], ["H", "2a", 0.085, 0.0702, 0.1675], ["H", "2a", 0.1879, 0.2397, 0.5223], ["H", "2a", 0.189, 0.0383, 0.9568], ["H", "2a", 0.2484, 0.9686, 0.7168], ["H", "2a", 0.2864, 0.3817, 0.0478], ["H", "2a", 0.3024, 0.6579, 0.2272], ["H", "2a", 0.3219, 0.3082, 0.3813], ["H", "2a", 0.3217, 0.7141, 0.5553], ["H", "2a", 0.3357, 0.0546, 0.1847], ["H", "2a", 0.3421, 0.3113, 0.8068], ["H", "2a", 0.4612, 0.9515, 0.4188], ["O", "2a", 0.3266, 0.5872, 0.6158], ["O", "2a", 0.3388, 0.883, 0.4362]], "relaxed_in": "r²SCAN+rVV10", "starting_structure": "a measured one from the Crystallography Open Database"}, "values": {"sites": {"C1": {"Vzz_1e21_V_per_m2": 4.17, "asymmetry": 0.12}, "C2": {"Vzz_1e21_V_per_m2": 0.37, "asymmetry": 0.51}, "C3": {"Vzz_1e21_V_per_m2": -0.54, "asymmetry": 0.86}, "C4": {"Vzz_1e21_V_per_m2": -0.49, "asymmetry": 0.56}, "C5": {"Vzz_1e21_V_per_m2": 2.81, "asymmetry": 0.12}, "C6": {"Vzz_1e21_V_per_m2": 2.44, "asymmetry": 0.3}, "C7": {"Vzz_1e21_V_per_m2": 1.76, "asymmetry": 0.4}, "C8": {"Vzz_1e21_V_per_m2": 2.83, "asymmetry": 0.17}, "C9": {"Vzz_1e21_V_per_m2": -3.54, "asymmetry": 0.15}, "C10": {"Vzz_1e21_V_per_m2": 1.96, "asymmetry": 0.41}, "H1": {"Vzz_1e21_V_per_m2": 2.8, "asymmetry": 0.02, "isotope": "2H", "quadrupole_coupling_size_MHz": 0.194, "highest_NQR_line_MHz": 0.146}, "H2": {"Vzz_1e21_V_per_m2": 2.7, "asymmetry": 0.03, "isotope": "2H", "quadrupole_coupling_size_MHz": 0.187, "highest_NQR_line_MHz": 0.142}, "H3": {"Vzz_1e21_V_per_m2": 2.66, "asymmetry": 0.06, "isotope": "2H", "quadrupole_coupling_size_MHz": 0.184, "highest_NQR_line_MHz": 0.14}, "H4": {"Vzz_1e21_V_per_m2": 2.7, "asymmetry": 0.03, "isotope": "2H", "quadrupole_coupling_size_MHz": 0.186, "highest_NQR_line_MHz": 0.141}, "H5": {"Vzz_1e21_V_per_m2": 2.85, "asymmetry": 0.02, "isotope": "2H", "quadrupole_coupling_size_MHz": 0.197, "highest_NQR_line_MHz": 0.148}, "H6": {"Vzz_1e21_V_per_m2": 2.89, "asymmetry": 0.07, "isotope": "2H", "quadrupole_coupling_size_MHz": 0.2, "highest_NQR_line_MHz": 0.153}, "H7": {"Vzz_1e21_V_per_m2": 2.88, "asymmetry": 0.08, "isotope": "2H", "quadrupole_coupling_size_MHz": 0.199, "highest_NQR_line_MHz": 0.153}, "H8": {"Vzz_1e21_V_per_m2": 2.86, "asymmetry": 0.07, "isotope": "2H", "quadrupole_coupling_size_MHz": 0.198, "highest_NQR_line_MHz": 0.152}, "H9": {"Vzz_1e21_V_per_m2": 2.72, "asymmetry": 0.03, "isotope": "2H", "quadrupole_coupling_size_MHz": 0.188, "highest_NQR_line_MHz": 0.142}, "H10": {"Vzz_1e21_V_per_m2": 2.78, "asymmetry": 0.02, "isotope": "2H", "quadrupole_coupling_size_MHz": 0.192, "highest_NQR_line_MHz": 0.145}, "H11": {"Vzz_1e21_V_per_m2": 2.63, "asymmetry": 0.13, "isotope": "2H", "quadrupole_coupling_size_MHz": 0.181, "highest_NQR_line_MHz": 0.142}, "H12": {"Vzz_1e21_V_per_m2": 2.67, "asymmetry": 0.02, "isotope": "2H", "quadrupole_coupling_size_MHz": 0.185, "highest_NQR_line_MHz": 0.14}, "H13": {"Vzz_1e21_V_per_m2": 2.9, "asymmetry": 0.07, "isotope": "2H", "quadrupole_coupling_size_MHz": 0.2, "highest_NQR_line_MHz": 0.154}, "H14": {"Vzz_1e21_V_per_m2": 3.34, "asymmetry": 0.16, "isotope": "2H", "quadrupole_coupling_size_MHz": 0.231, "highest_NQR_line_MHz": 0.182}, "O1": {"Vzz_1e21_V_per_m2": 14.5, "asymmetry": 0.63, "Vzz_axis": "at 46° to the line to its nearest atom, an H", "isotope": "17O", "quadrupole_coupling_size_MHz": 8.98, "highest_NQR_line_MHz": 2.53}, "O2": {"Vzz_1e21_V_per_m2": -16.5, "asymmetry": 0.83, "Vzz_axis": "at 88° to the line to its nearest atom, an H", "isotope": "17O", "quadrupole_coupling_size_MHz": 10.2, "highest_NQR_line_MHz": 2.78}}}, "ground_state": {"method": "r²SCAN+rVV10", "program": "dft", "energy_above_hull_meV_per_atom": 120, "magnetic_order": "none"}, "notes_on_the_results": {"notes": ["By Löwdin's projections, O1's p orbital along the axis of Vzz holds 1.35 electrons, and the two across it 1.76 each on average; O2's p orbital along the axis of Vzz holds 1.93 electrons, and the two across it 1.49 each on average. These counts move charge from anions to cations, so they compare only between sites with like neighbours, and to about 0.03 electron. In our tests such counts followed large changes of a gradient, but not always those of about 10%.", "Where the asymmetry is near 1, Vzz's sign and axis say little."]}, "run_times": {"this_property": ["r²SCAN+rVV10 single point with electric field gradients (52 atoms, 90 k-points): 19 s on 16 vCPUs (AMD EPYC).", "r²SCAN+rVV10 single point (52 atoms, 90 k-points): 26 s on 16 vCPUs (AMD EPYC).", "Together these used 12 vCPU-minutes."]}}